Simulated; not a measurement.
{"formula": "K6PbO5", "space_group": "I4mm", "property": "refractive index and optical absorption", "method": {"name": "r²SCAN by independent particles, moved to HSE06's gap, without excitons, local fields, phonons or spin–orbit coupling", "program": "dft", "known_error": "In our tests on 54 crystals with direct gaps over 1.2 eV, it missed the refractive index measured below the gap by 3% on average, while Abbe numbers were about a quarter too high, and absorption near the edge was often only half the measured."}, "notes": ["If p, d or f levels of Pb form a band edge, spin–orbit coupling mixes them, which can brighten a weak or forbidden transition, though not one that parity forbids, and can shrink the spread between polarisations.", "The onsets share the error of HSE06's gap. In our tests on 150 semiconductors to which it gave 1 to 4 eV, HSE06 missed the measured gap by 0.3 eV on average, and was up to about 1 eV too narrow in ionic ones.", "The remaining notes are on the crystal's structure and ground state.", "The gap in r²SCAN is typically 20 to 30% too narrow, by our tests."], "caution": "The crystal's structure or ground state is in some doubt; see the notes after the results.", "values": {"refractive_index_at_long_wavelengths": 1.82, "electronic_permittivity": 3.31, "refractive_index_at_589_nm": 1.89, "refractive_index_at_589_nm_by_polarisation": {"across c": 1.92, "along c": 1.85}, "birefringence_at_long_wavelengths": 0.057, "birefringence_at_589_nm": 0.072, "abbe_number": 13, "onset_of_direct_absorption_at_1_per_μm_eV": 3.14, "onset_above_band_gap_eV": 0.37, "onset_of_direct_absorption_at_10_per_μm_eV": 3.56, "direct_absorption_at_589_nm_per_μm": 0, "efficiency_of_an_ideal_solar_cell_0.5_μm_thick_by_direct_absorption_percent": 2.8}, "structure": {"cell": {"a": 8.473, "c": 6.233}, "sites": [["K", "4b", 0, 0.5, 0], ["K", "8c", 0.1975, 0.1975, 0.122], ["Pb", "2a", 0, 0, 0.679], ["O", "2a", 0, 0, 0.3393], ["O", "8d", 0.2542, 0, 0.7685]], "relaxed_in": "r²SCAN", "starting_structure": "a calculated one from the Open Quantum Materials Database"}, "ground_state": {"method": "r²SCAN", "program": "dft", "energy_above_hull_meV_per_atom": 38, "magnetic_order": "none"}, "notes_on_the_results": {"notes": ["Every transition is moved up by 0.77 eV, which makes the least direct gap 2.78 eV, as in HSE06. That is also its band gap.", "The transition across r²SCAN's least direct gap, at Γ, is forbidden or nearly so: its Kane energy 2|p|²/m is under 0.01 eV. The first transition at that point whose mean Kane energy is 1 eV or more lies 0.35 eV higher.", "Direct absorption that is under 1 per μm, but can still matter in a thick piece, begins at the least direct gap of 2.78 eV.", "Some polarisation reaches 1 per μm at 3.13 eV, and at 3.29 eV all of them do, a spread of 0.16 eV. By axis, it is first reached at 3.13 eV across c and 3.29 eV along c.", "Up to 10 eV, the mean ε₂, smoothed by 0.1 eV, has peaks of 3.0 at 4.1 eV, 4.8 at 5.9 eV, 2.5 at 6.8 eV and 2.9 at 8.4 eV.", "Sunlight (AM1.5G) offers 3.3 mA/cm² above the band gap of 2.78 eV, of which a film 500 nm thick on a mirror, with no reflection at its front, absorbs 1.3. With only the radiative loss of a perfect absorber with that gap, a film's efficiency would be 2.8%.", "The remaining notes are on the crystal's structure and ground state.", "Another structure of this formula, one built by analogy with a form of Na₆PbO₅, in space group Cmcm, lies 8 meV per atom below the crystal."]}, "run_times": {"this_property": ["HSE06 single point with band energies (12 atoms, 45 k-points, bands at 4 k-points): 18 s on 16 vCPUs (Intel Xeon).", "r²SCAN single point with independent-particle optics (12 atoms, 96 k-points, 48-point k-mesh for the optics, 94 bands, k·p interpolation between the k-points): 39 s on 4 vCPUs (Intel Xeon).", "r²SCAN single point with independent-particle optics (12 atoms, 96 k-points, 1 k-point for the optics, 20 empty bands): 20 s on 4 vCPUs (Intel Xeon).", "Together these used 8.7 vCPU-minutes."]}}